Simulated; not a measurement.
{"formula": "Sc6Sn2O", "space_group": "Fm-3m", "property": "orbital make-up of the electronic states", "method": {"name": "r²SCAN, with Löwdin's projections of the states", "program": "our DFT code", "known_error": "In our tests on 61 crystals, our DFT code and VASP agreed within 0.05 eV on a centre and 1 point on a share nine times in ten, but another choice of orbitals often changes a share by 10 to 60% of itself, and typically moves a centre by 0.1 eV, or by 0.3 for an early metal's d and 0.7 for a metal's p."}, "notes": ["Our DFT code projects the states on free atoms' orbitals, made orthogonal by Löwdin's method, and our own script averages over energy, so counts and shares are approximate.", "A shell's centre is the mean energy of the middle 80% of its filled states, over all its element's atoms, and its marks are the means around their 10% and 90% points. Its count includes its share of the bonds, so a formally empty shell has one too.", "What a shell has below the lowest energy that is counted, as in the 2s bands of N, O and F, is left out, so its count can be short.", "Energies are from the Fermi level, and states are counted down to −12 eV, or −17 for Sn 5s. A shell may have gaps between its marks, so its centre is a mean and needn't be a level. Weight in a distant band can pull a mark far out, and the centre too.", "Densities of states are of both spins, and are converged to about 5%, except beside narrow peaks and in dips. Those at the Fermi level are averaged over about 0.1 eV, so beside a steep edge they take in its tail.", "The rest of the states lies in shells that aren't named, such as most elements' outer s, or in no orbital, as between the atoms. Most metals' empty p shells aren't projected on, so their neighbours' counts and shares take in part of that weight.", "The d shell of Sc is wide enough to take in part of the neighbours' states, so its weight in the filled states and at the Fermi level can be too high.", "These states are calculated without spin–orbit coupling, which would split Sn 5p.", "The remaining notes are on the crystal's structure and ground state.", "r²SCAN can give a metal moments that are too large, or that the real one lacks, and can choose the wrong order."], "caution": "The crystal's structure or ground state is in some doubt; see the notes after the results.", "structure": {"cell": {"a": 8.956}, "sites": [["Sc", "24e", 0.2514, 0, 0], ["Sn", "8c", 0.25, 0.25, 0.25], ["O", "4a", 0, 0, 0]], "relaxed_in": "r²SCAN", "starting_structure": "a calculated one from the Alexandria database"}, "values": {"filled_shells": {"Sc 3d": {"electrons_per_atom": 1.9, "centre_eV": -1.77, "lower_mark_eV": -5.8, "upper_mark_eV": -0.3}, "Sn 5s": {"electrons_per_atom": 1.4, "centre_eV": -8.31, "lower_mark_eV": -8.9, "upper_mark_eV": -6.4}, "Sn 5p": {"electrons_per_atom": 3.4, "centre_eV": -2.99, "lower_mark_eV": -4.3, "upper_mark_eV": -1.9}, "O 2p": {"electrons_per_atom": 5.0, "centre_eV": -6.82, "lower_mark_eV": -7.0, "upper_mark_eV": -5.8}}, "states_at_the_fermi_level_per_eV_per_atom": 0.53, "mean_states_per_eV_per_atom_in_ranges_from_the_fermi_level": {"−1.5 to 0 eV": 0.52, "−0.3 to 0 eV": 0.38, "0 to 0.3 eV": 1.13, "0 to 1.5 eV": 1.09}, "shares_at_the_fermi_level_percent": {"Sc 3d": 83, "Sn 5p": 6, "O 2p": 1, "the rest": 9}, "states_at_the_fermi_level_per_eV_per_atom_of_its_element": {"Sc 3d": 0.66, "Sn 5s": 0.008, "Sn 5p": 0.14, "O 2p": 0.062}}, "ground_state": {"method": "r²SCAN", "program": "our DFT code", "energy_above_hull_meV_per_atom": 47, "magnetic_order": "ferromagnetic"}, "notes_on_the_results": {"notes": ["Within 1.5 eV of the Fermi level the density of states, per eV and atom and averaged over about 0.1 eV, is highest (1.57) at +0.55 eV. It stays above half of that from +0.08 to +0.78 eV. Within 1.5 eV of the Fermi level it is lowest (0.094) at the lower end of that range.", "The remaining notes are on the crystal's structure and ground state.", "Another structure of this formula, one from Alexandria in space group P-3m1, lies 41 meV per atom below the crystal."]}, "run_times": {"this_property": ["Our DFT code, r²SCAN single point with density of states (9 atoms, 7×7×7 k-mesh, 13×13×13 k-mesh for the density of states, spin-polarised): 14 s on 16 vCPUs (AMD EPYC)."]}}